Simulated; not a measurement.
{"property": "core-level binding energies and their shifts (XPS)", "surface": "Ru(0001), with a quarter layer of O in hcp hollows (2×2)", "species": "HI (hydrogen iodide), after a reaction on the surface. It is split into I (bonded to the surface's Ru) and H (bonded to the surface's Ru). Within the adsorbate 1 I–H bond opened.", "structure_from": "r²SCAN+rVV10 in our DFT code relaxed it, after a search with a learned potential. That search was for the whole adsorbate and met this product on the way, so other products may lie lower, and the barrier to it wasn't calculated. In that functional it lies at -2.41 eV from the clean slab and the free adsorbate.", "series": ["Core levels of the products of the adsorption of the hydrogen halides on Ru(0001), with a quarter layer of O in hcp hollows (2×2), changing the halogen", "Core levels of the products of the adsorption of HI on the metals, nitrides and oxides that meet in selective deposition, changing the surface", "Core levels of the products of the adsorption of HI on Ru(0001), changing how the surface is ended"], "slab": "The slab was cut from the bulk crystal, with 4 atomic layers. The lowest 2 are held at the bulk's places. Here its cell has 64 Ru, 4 O, I and H in all, on 1.01 nm², which makes 0.99 of the added species per nm².", "definition": "A binding energy is the energy that takes one electron out of that atom's core shell, with the other electrons relaxed and the nuclei held, as in the main line of an X-ray photoelectron spectrum (XPS). It counts from the Fermi level. For a shift from a gas, the clean face's work function is added. A shift is this line less the other, so that a positive one is a higher binding energy. Its initial-state part is the change in the depth of the shell's Kohn–Sham level without a hole, and its final-state part is the rest, which is negative where the hole is better screened. Satellites, multiplets and vibrations are left out.", "method": "Plane-wave PAW DFT in VASP 6.6.1, in r²SCAN, RPBE and PBEsol, all on that one structure, with a cutoff of 450 eV, real-space projectors, Gaussian smearing of 0.15 eV, a shifted 3×3 mesh, and the Coulomb kernel cut off across the vacuum. The PAW files are Ru, O, I and H. Each energy is the difference of two self-consistent total energies, with and without the hole (ΔSCF). The hole is spherical and has no spin, and the rest of the core is frozen. The runs have no spin. The electron goes to the Fermi level. Our own classical correction, for a charge and its mirror image with the calculated dipole, takes out the repulsion of the hole's periodic images. Charges are Bader's, from critic2, and count the hole's own. They're only a rough guide to a shift, since a hole makes its atom's basin swell, and the border between two atoms of one element moves easily. So a species' gain of Bader electrons overstates what the hole draws from the slab, most of all where its atom is bonded to the surface. A bond here is a distance within about 0.4 Å of the sum of two covalent radii.", "scale": "The calculation gives only differences, so each functional is made to match one measured line of each element, which no shift depends on: I 3d5/2 at 627.56 eV in HI gas (as given by Beach, 1985); Ru 3d5/2 at 280 eV from the Fermi level in ruthenium (as given by the X-Ray Data Booklet).", "known_errors": "Our lab check was on faces of metals, clean and with atoms or small molecules. r²SCAN missed 19 measured shifts of the substrate's own top atoms by 0.07 eV on average, or 20% of their mean size (RPBE by 0.06 eV and PBEsol by 0.06 eV), and by 0.1 at most, and had the right sign in 15 of the 15 of 0.2 eV or more. It missed 34 binding energies by 0.20 eV on average, or 0.05% (RPBE by 0.26 eV and PBEsol by 0.27 eV), and by 0.7 at most. In a change of those from one species or surface to another it missed by 0.29 eV, or 23% of the changes' mean size. That met our own marks. It had no case like this one, with such a species on this sort of substrate, so these values' errors may be larger. On the molecules by which we chose the PAW files, r²SCAN's shifts differed on average from those of all-electron PySCF, whose whole core relaxes, by 0.05 eV for I (1%; 3 molecules; 0.32 eV in the final-state part alone) and 0.34 eV for Ru (5%; 3 molecules; 0.07 eV in the final-state part alone). In tests on Al, Cu or Ru, a line moved by 0.02 eV on average and 0.07 at most with the holes twice as far apart, at the same coverage (6 holes, in PBEsol); by 0.01 eV on average and 0.02 at most with a finer k-mesh (6 holes, in PBEsol); by 0.04 eV on average and 0.14 at most with a cutoff of 600 eV and exact projectors (6 holes, in r²SCAN). At the top of a tall species the holes' distance moved one by 0.11 eV. No thicker slab of a metal was tested. No shift of a surface species from a free molecule was checked against measurements, and such a one also has the error of the face's vacuum level. The lines are for this coverage, and include the field of the species in the other cells. In three PBEsol tests outside metals, a quarter of the coverage moved a line by 0.14 to 0.37 eV, or 14 to 27% of the species' change to the vacuum level. A line also depends on its structure: bonds 0.02 Å shorter moved one molecule's Hf 4f by 0.22 eV.", "substrate": {"about": "Its own lines are of a hole in a supercell of 96 atoms of the bulk crystal, at the slab's calculated lattice. The scales' crystals have lattices of their own, so even a pure metal's line can differ a little from the one that sets its scale.", "binding_energy_eV": {"Ru 3d5/2": {"r²SCAN": 279.99, "RPBE": 280.0, "PBEsol": 279.99}}, "clean_face's_work_function_eV": {"r²SCAN": 5.21, "RPBE": 5.02, "PBEsol": 5.3}, "work_function_with_the_species_in_r²SCAN_eV": 4.88}, "lines": [{"line": "I 3d5/2", "atom": "I1", "which_is": "I, bonded to 3 Ru of the surface", "atoms_like_it_with_itself": 1, "bond_lengths_ang": {"surface Ru": [2.74, 2.74, 2.74]}, "height_over_the_clean_face's_outermost_heavy_atom_ang": 1.2, "binding_energy_eV": {"r²SCAN": 619.7, "RPBE": 619.78, "PBEsol": 619.79}, "shifts": [{"from": "free HI's I bonded to H", "eV": {"r²SCAN": -2.65, "RPBE": -2.76, "PBEsol": -2.46}, "initial-state_part_in_r²SCAN_eV": 1.27, "final-state_part_in_r²SCAN_eV": -3.92}], "in_r²SCAN": {"bader_charge_without_and_with_the_hole_e": [-0.1, 0.13], "species'_gain_of_bader_electrons_with_the_hole": 0.77, "correction_for_the_hole's_images_already_included_eV": -0.01}}, {"line": "Ru 3d5/2", "atom": "Ru2", "which_is": "surface Ru bonded to O and 9 Ru, and to I of the species", "atoms_like_it_with_itself": 3, "bond_lengths_ang": {"O": [2.02], "Ru": "2.59 to 2.82", "species I": [2.74]}, "height_over_the_clean_face's_outermost_heavy_atom_ang": -1.1, "binding_energy_eV": {"r²SCAN": 280.16, "RPBE": 280.14, "PBEsol": 280.15}, "shifts": [{"from": "the substrate's own line", "eV": {"r²SCAN": 0.16, "RPBE": 0.15, "PBEsol": 0.16}, "initial-state_part_in_r²SCAN_eV": 0.21, "final-state_part_in_r²SCAN_eV": -0.05}], "in_r²SCAN": {"bader_charge_without_and_with_the_hole_e": [0.25, -0.06], "correction_for_the_hole's_images_already_included_eV": 0.0}}, {"line": "Ru 3d5/2", "atom": "Ru3", "which_is": "surface Ru bonded to H, O and 9 Ru", "atoms_like_it_with_itself": 2, "bond_lengths_ang": {"H": [1.87], "O": [2.02], "Ru": "2.55 to 2.84"}, "height_over_the_clean_face's_outermost_heavy_atom_ang": -1.1, "binding_energy_eV": {"r²SCAN": 280.08, "RPBE": 280.07, "PBEsol": 280.06}, "shifts": [{"from": "the substrate's own line", "eV": {"r²SCAN": 0.09, "RPBE": 0.07, "PBEsol": 0.07}, "initial-state_part_in_r²SCAN_eV": 0.15, "final-state_part_in_r²SCAN_eV": -0.06}], "in_r²SCAN": {"bader_charge_without_and_with_the_hole_e": [0.27, -0.05], "correction_for_the_hole's_images_already_included_eV": 0.0}}, {"line": "Ru 3d5/2", "atom": "Ru4", "which_is": "surface Ru bonded to H and 9 Ru", "atoms_like_it_with_itself": 1, "bond_lengths_ang": {"H": [1.86], "Ru": "2.56 to 2.73"}, "height_over_the_clean_face's_outermost_heavy_atom_ang": -1.2, "binding_energy_eV": {"r²SCAN": 279.46, "RPBE": 279.49, "PBEsol": 279.5}, "shifts": [{"from": "the substrate's own line", "eV": {"r²SCAN": -0.53, "RPBE": -0.5, "PBEsol": -0.49}, "initial-state_part_in_r²SCAN_eV": -0.43, "final-state_part_in_r²SCAN_eV": -0.1}], "in_r²SCAN": {"bader_charge_without_and_with_the_hole_e": [0.06, -0.24], "correction_for_the_hole's_images_already_included_eV": 0.0}}], "agreement_of_the_functionals": {"shifts_whose_sign_they_agree_on": 3, "shifts_whose_sign_they_disagree_on": 0, "other_shifts_within_0.1_eV_of_zero_in_one_or_more": 1, "their_mean_span": "0.09 eV, or 11% of the shifts' mean size"}, "clean_face's_top_atoms'_binding_energies_in_r²SCAN_eV": ["Ru bonded to O and 9 Ru, 1.1 Å deep: 280.10", "Ru bonded to 9 Ru, 1.2 Å deep: 279.49", "Ru bonded to 12 Ru, 3.2 Å deep: 280.20"], "structure": {"about": "In Å, with z along the outward normal. The atoms with lines are numbered, and the rest of the species and the slab's nearest atoms follow.", "cell_ang": [[10.788, 0.0, 0.0], [-5.394, 9.343, 0.0], [0.0, 0.0, 19.0]], "atoms": ["I1 0.00 0.00 0.00", "Ru2 -0.02 -1.52 -2.28", "Ru3 3.98 -3.95 -2.27", "Ru4 2.70 -1.55 -2.37", "H 2.72 -3.03 -1.25", "O -0.06 -3.21 -1.17", "O 5.45 -3.12 -1.15", "Ru 2.68 -6.14 -2.32", "Ru 4.06 -0.77 -4.40", "Ru 2.69 -3.14 -4.39", "Ru 1.31 -0.76 -4.39", "Ru 1.41 -3.96 -2.28", "Ru -1.34 -0.77 -4.38", "Ru 4.01 -5.43 -4.41", "Ru -1.32 0.76 -2.28", "Ru 1.31 0.76 -2.28", "Ru 5.37 -6.20 -2.40", "Ru -0.01 -3.12 -4.43", "Ru 4.13 0.72 -2.31", "Ru 5.38 -1.47 -2.30", "Ru -2.73 -1.57 -2.40", "Ru 5.39 -3.12 -4.45", "Ru -1.45 -3.95 -2.32", "Ru 6.82 -3.94 -2.31", "O 2.77 1.60 -1.18", "O 2.60 -7.74 -1.18"]}, "run_times": ["the ground state of a slab in VASP, in PBEsol and then RPBE and then r²SCAN (70 atoms): 1,835 s on 16 vCPUs (AMD EPYC).", "a core hole of a slab in VASP, in PBEsol and then RPBE and then r²SCAN, 4 runs (70 atoms): 1,431 to 2,135 s each on 16 vCPUs (AMD EPYC, Intel Xeon)."]}